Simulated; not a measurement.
{"formula": "Ba3SbBO3", "space_group": "P6_3/mmc", "property": "effective masses", "method": {"name": "r²SCAN+rVV10 without spin–orbit coupling or phonons, as the bare bands' conductivity masses, averaged over each edge's carriers at 300 K", "program": "The DFT code and BoltzTraP2 26.3.1", "known_error": "In our tests against HSE06 with spin–orbit coupling, r²SCAN's mean masses were 8% off for the electrons of 12 semiconductors and 13% off for the holes of nine, which were mostly too light."}, "notes": ["A carrier's mass is the harmonic mean over directions.", "The distance to the next band is the least at one k-point, among the states within 0.1 eV of the edge.", "Spin–orbit coupling on its heavy atoms can change the masses markedly.", "The remaining notes are on the crystal's structure and ground state.", "The gap in r²SCAN+rVV10 is typically 20 to 30% too narrow, by our tests."], "caution": "Some of these results are doubtful; see the notes after them.", "structure": {"cell": {"a": 5.571, "c": 14.535}, "sites": [["Ba", "2b", 0, 0, 0.25], ["Ba", "4f", "1/3", "2/3", 0.6094], ["Sb", "2a", 0, 0, 0], ["B", "2c", "1/3", "2/3", 0.25], ["O", "6h", 0.4774, 0.9548, 0.25]], "relaxed_in": "r²SCAN+rVV10", "starting_structure": "a calculated one, made by putting other elements into a structure from the Materials Project or the Crystallography Open Database and relaxing it with the learned potential PET-OMat"}, "values": {"electron_mass_mₑ": 1.2, "electron_masses_by_direction_mₑ": {"in the ab plane": 2.1, "along c": 0.64}, "electron_density_of_states_mass_mₑ": 2.3, "effective_density_of_conduction_states_at_300_K_per_cm3": 8.8e+19, "conduction_bottom_at": "Γ", "distance_to_the_next_conduction_band_eV": 0.0, "hole_mass_mₑ": 0.72, "hole_masses_by_direction_mₑ": {"in the ab plane": 4.5, "along c": 0.27}, "hole_density_of_states_mass_mₑ": 3.0, "effective_density_of_valence_states_at_300_K_per_cm3": 1.3e+20, "valence_top_at": "K", "distance_to_the_next_valence_band_eV": 0.1}, "ground_state": {"method": "r²SCAN+rVV10", "program": "dft", "energy_above_hull_meV_per_atom": 0, "magnetic_order": "none"}, "notes_on_the_results": {"notes": ["Two bands meet at the conduction bottom.", "With spin–orbit coupling the valence top is at M, so the holes' masses may differ from these."]}, "run_times": {"this_property": ["r²SCAN+rVV10 single point with band energies (16 atoms, 32 k-points, bands at 20 k-points): 17 s on 4 vCPUs (AMD EPYC).", "r²SCAN+rVV10 single point with band energies, 5 runs (16 atoms, 32 k-points): from 19 s (bands at 135 k-points) to 32 s (bands at 320 k-points) on 16 vCPUs (AMD EPYC), summing to 2.2 min.", "BoltzTraP2, band interpolation and Boltzmann transport (16 atoms, 9 bands, 610 irreducible k-points): 22 s on 4 vCPUs (AMD EPYC).", "Together these used 39 vCPU-minutes."]}}